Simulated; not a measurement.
{"formula": "SrWMnP2", "space_group": "I-4m2", "property": "magnetic ground state among collinear orders", "method": {"name": "r²SCAN", "program": "dft", "known_error": "On metals of V to Ni other than oxides and halides in our tests, it told rightly whether a magnet has a net moment or is an antiferromagnet in 82 of 96, made strong magnets' net moments 14% too large on average, and gave moments to 13 of 22 that have no magnetic order. Its competing phases and elements may have used any of our builds. Put on one zero, their energies agreed within 0.13 meV per atom in nine of ten, but about one magnetic run in fifty ended in another state."}, "notes": ["The moments are spins alone, and a site's is that within a sphere whose radius is about 0.4 of its atom's shortest bond.", "The values with spin–orbit coupling rest on a further run, with no atom moved and the spins started along c. All the others leave it out.", "Moments that are too large can reverse the polarisation's sign, as they do in iron.", "In our tests r²SCAN made most magnetic metals' net moments too large, a few by over half. A weak moment can be several times too large, and even a large one may not be real."], "caution": "Some of these results are doubtful; see the notes after them.", "structure": {"cell": {"a": 3.915, "c": 12.518}, "sites": [["Sr", "2a", 0, 0, 0], ["W", "2c", 0, 0.5, 0.25], ["Mn", "2d", 0, 0.5, 0.75], ["P", "4e", 0, 0, 0.3614]], "relaxed_in": "r²SCAN", "starting_structure": "a calculated one from the Alexandria database"}, "values": {"magnetic_order": "ferromagnetic", "kind_of_order_is_decided_in_this_method": true, "net_moment_μB_per_formula_unit": 3.05, "magnetisation_T": 0.37, "site_moments_μB": {"Sr": -0.03, "W": -0.03, "Mn": 3.12}, "spin_polarisation_at_fermi_level_percent": -6, "with_spin_orbit": {"sizes_of_spin_moments_μB": {"Mn": 3.12}, "net_spin_moment_μB_per_formula_unit": 2.93}, "without_it_on_the_same_k_points": {"sizes_of_spin_moments_μB": {"Mn": 3.12}, "net_spin_moment_μB_per_formula_unit": 3.02}, "list_of_orders": [{"order": "parallel spins", "energy_meV_per_magnetic_atom": 0}, {"order": "spins opposed in none of the Mn–Mn pairs at 3.92 Å and half at 6.84 Å", "energy_meV_per_magnetic_atom": 14.2}, {"order": "spins opposed in none of the Mn–Mn pairs at 3.92 Å and all at 6.84 Å", "energy_meV_per_magnetic_atom": 30}, {"order": "spins opposed in half of the Mn–Mn pairs at 3.92 Å and half at 6.84 Å", "energy_meV_per_magnetic_atom": 82}, {"order": "spins opposed in all of the Mn–Mn pairs at 3.92 Å and half at 6.84 Å", "energy_meV_per_magnetic_atom": 212}]}, "ground_state": {"method": "r²SCAN", "program": "dft", "energy_above_hull_meV_per_atom": 119}, "notes_on_the_results": {"notes": ["By their coarse meshes of k-points, the list's energies can be several meV off.", "The polarisation is averaged over about 0.1 eV, and is negative since it favours the minority spin.", "This is the lowest state found from five collinear starts. The list's distances and energies, per Mn, are from rougher runs with fewer k-points, on the structure relaxed from parallel spins. With the full k-points, and relaxed only where that promised a gain, the best other state of short period (spins opposed in none of the pairs at 3.92 Å and all at 6.84 Å) lies 30 meV per Mn higher. An order that turns over less often, as with two layers up and two down, or unevenly, as with one spin in four, lies closer to parallel spins, at +13.0 meV per Mn with the full k-points, but isn't counted as the best other state."]}}